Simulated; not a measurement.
{"formula": "TlNpO4", "space_group": "C2/c", "property": "Bader charges", "method": {"name": "r²SCAN, with Bader's analysis of the density", "program": "our DFT code", "known_error": "In our tests on over 100 crystals, our DFT code's and VASP's mean charges of an element differed by 0.01 e in the median, and by about 0.3 e at most, in perchlorates, where our DFT code's match a calculation with all the electrons."}, "notes": ["Sites are numbered by element in the order of the structure's list, and are given only where an element's atoms differ by 0.05 e or more.", "A Bader charge is not an oxidation state: in a salt it's usually smaller, and in an alloy it also counts how the atoms share the space.", "Our own script averages the atoms' charges, and gives any maximum of the density on a bond between two like atoms of a non-metal or metalloid to those atoms.", "The values leave out spin–orbit coupling.", "The remaining notes are on the crystal's structure and ground state.", "Where empty 5f levels set the gap, that in r²SCAN can be far narrower than a hybrid functional's, and we haven't tested it against measurement.", "With spin–orbit coupling a gap in r²SCAN is usually too narrow, so it needn't be nearer the real one than the gap without."], "structure": {"cell": {"a": 13.002, "b": 5.433, "c": 6.027, "beta": 106.32}, "sites": [["Tl", "4e", 0, 0.2175, 0.25], ["Np", "4c", 0.25, 0.25, 0], ["O", "8f", 0.115, 0.3839, 0.9314], ["O", "8f", 0.2013, -0.0152, 0.1647]], "relaxed_in": "r²SCAN", "starting_structure": "a calculated one from the Alexandria database"}, "values": {"mean_charges_e": {"Tl": 0.86, "Np": 2.95, "O": -0.95}, "charges_of_unlike_sites_e": {"O1": -0.91, "O2": -1.0}, "mean_basin_volumes_Å3": {"Tl": 28.1, "Np": 13.7, "O": 15.1}}, "ground_state": {"method": "r²SCAN", "program": "our DFT code", "energy_above_hull_meV_per_atom": 40, "magnetic_order": "none"}, "run_times": {"this_property": ["Our DFT code, r²SCAN single point with Bader charges (12 atoms, 243 k-points): 25 s on 16 vCPUs (Intel Xeon)."]}}